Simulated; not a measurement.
{"formula": "K2NpTe3", "space_group": "C2/m", "property": "effective masses", "method": {"name": "r²SCAN+rVV10 without spin–orbit coupling or phonons, as the bare bands' conductivity masses, averaged over each edge's carriers at 300 K", "program": "The DFT code and BoltzTraP2 26.3.1"}, "notes": ["A carrier's mass is the harmonic mean over directions.", "The distance to the next band is the least at one k-point, among the states within 0.1 eV of the edge.", "The moments are held in their order, which a real crystal may have lost at 300 K. Another order, even of nearly the same energy, can halve or double a heavy mass.", "In reality an actinide's 5f bands are much changed by spin–orbit coupling and by correlation, which are left out, so the figures for any edge that is made of them are only a rough guide.", "Coordinates of k are in the reciprocal axes of the conventional cell.", "The remaining notes are on the crystal's structure and ground state.", "A partly filled 5f shell has several states in r²SCAN, and a calculation can end in one that is up to 0.1 eV per atom above the lowest, with another gap and another ranking of the magnetic orders.", "The ground state's moments on neptunium are the spins alone, without the orbital moments that spin–orbit coupling brings. The real moments on neptunium, and their order, may be quite different, or they may vanish.", "With moments on an open 5f shell, the gap in r²SCAN+rVV10 was typically one to two thirds of HSE06's in our tests, both without spin–orbit coupling, which may narrow them.", "With spin–orbit coupling a gap in r²SCAN+rVV10 is usually too narrow, so it needn't be nearer the real one than the gap without.", "r²SCAN+rVV10 can choose the wrong magnetic order, or give one to a crystal that really has none."], "caution": "Some of these results are doubtful; see the notes after them.", "structure": {"cell": {"a": 8.027, "b": 13.904, "c": 8.461, "beta": 108.58}, "sites": [["K", "2a", 0, 0, 0], ["K", "2d", 0, 0.5, 0.5], ["K", "4g", 0, 0.3464, 0], ["Np", "4h", 0, 0.168, 0.5], ["Te", "4i", 0.2055, 0, 0.7115], ["Te", "8j", 0.2428, 0.1837, 0.2833]], "relaxed_in": "r²SCAN+rVV10", "starting_structure": "a calculated one from the Alexandria database"}, "values": {"electron_mass_mₑ": 14, "electron_masses_by_direction_mₑ": {"at 2° from a": 9.1, "along b": 12, "at 2° from the normal to the ab plane": 38}, "electron_density_of_states_mass_mₑ": 16, "effective_density_of_conduction_states_at_300_K_per_cm3": 1.6e+21, "conduction_bottom_at": "zone-boundary point k = (0.5, 0.5, −0.5)", "distance_to_the_next_conduction_band_of_its_spin_eV": 0.02, "hole_mass_mₑ": 5.4, "hole_masses_by_direction_mₑ": {"at 7° from the normal to the bc plane": 4.3, "at 7° from c": 5.7, "along b": 6.7}, "hole_density_of_states_mass_mₑ": 11, "effective_density_of_valence_states_at_300_K_per_cm3": 8.6e+20, "valence_top_at": "zone-boundary point k = (0.5, 0.5, −0.5)", "distance_to_the_next_valence_band_of_its_spin_eV": 0.0}, "ground_state": {"method": "r²SCAN+rVV10", "program": "dft", "energy_above_hull_meV_per_atom": 0, "magnetic_order": "antiferromagnetic"}, "notes_on_the_results": {"notes": ["HSE06 puts the conduction bottom at zone-boundary point k = (0, 0, 0.5), so the electrons' masses may differ from these."], "on_the_method": {"known_error": "We have no test on magnets or on bands as narrow as its electrons' and holes', whose masses depend strongly on the functional, and whose real carriers often hop as small polarons."}}, "run_times": {"this_property": ["r²SCAN+rVV10 single point with band energies, 5 runs (12 atoms, 100 k-points, spin-polarised): from 5.6 min (bands at 39 k-points) to 9.8 min (bands at 266 k-points) on 16 vCPUs (Intel Xeon), summing to 42 min.", "BoltzTraP2, band interpolation and Boltzmann transport (12 atoms, 22 bands, 535 irreducible k-points): 11 s on 4 vCPUs (AMD EPYC).", "Together these used 11 vCPU-hours."]}}